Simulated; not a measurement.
{"formula": "C12H24Br2CaN6O7", "space_group": "C2", "property": "piezoelectric response", "method": {"name": "r²SCAN+rVV10, from the Berry phases and stresses of strained cells, the Born charges and the vibrations at Γ, at 0 K, with the response to a field in r²SCAN", "program": "dft", "known_error": "In our tests of r²SCAN on three crystals like wurtzite, d₃₃ was 2 to 20% from the measured one, and a soft crystal's coefficients, or those whose electrons' and atoms' parts largely cancel, can be much further off."}, "notes": ["The H nuclei's zero-point motion is left out, and can change the response greatly where a hydrogen bond is short or a group of atoms turns easily.", "The coefficients are the independent ones of one domain, in Voigt's notation, with x along a and y in the plane of a and b. e is for a held strain, and d for a free crystal. Both change sign in the inverted crystal.", "The remaining notes are on the crystal's structure and ground state.", "The gap in r²SCAN+rVV10 is typically 20 to 30% too narrow, by our tests."], "caution": "Some of these results are doubtful; see the notes after them.", "values": {"largest_longitudinal_e_C_per_m2": 0.15, "largest_longitudinal_d_pC_per_N": null, "largest_shear_d_pC_per_N": null, "size_of_hydrostatic_d_pC_per_N": null, "largest_longitudinal_g_mV_m_per_N": null, "largest_thickness_coupling_k2_percent": null, "largest_shear_thickness_coupling_k2_percent": null, "largest_clamped_film_e31f_C_per_m2": 0.23, "largest_harvesting_figure_GPa": 1.1, "e_C_per_m2": {"e14": 0.02, "e16": 0.01, "e21": 0.13, "e22": 0.15, "e23": -0.1, "e25": -0.07, "e34": 0.02, "e36": -0.03}, "d_pC_per_N": null, "elastic_constants_GPa": {"C11": 36.0, "C12": 13.8, "C13": 14.0, "C22": 20.4, "C23": 15.5, "C33": 24.0, "C44": 6.3, "C55": 7.3, "C66": 8.4, "C15": -5.7, "C25": -1.0, "C35": -3.3, "C46": -2.1}}, "structure": {"cell": {"a": 20.806, "b": 5.025, "c": 10.994, "beta": 116.54}, "sites": [["Ca", "2a", 0, 0.0146, 0], ["C", "4c", 0.0744, 0.5194, 0.9181], ["C", "4c", 0.099, 0.39, 0.8201], ["C", "4c", 0.1791, 0.325, 0.8983], ["C", "4c", 0.2107, 0.2025, 0.8143], ["C", "4c", 0.2244, 0.9172, 0.6811], ["C", "4c", 0.2305, 0.7824, 0.2018], ["O", "2b", 0, 0.9662, 0.5], ["O", "4c", 0.0603, 0.7636, 0.9036], ["O", "4c", 0.0727, 0.3703, 0.008], ["O", "4c", 0.0903, 0.9436, 0.226], ["N", "4c", 0.0858, 0.5706, 0.7049], ["N", "4c", 0.1832, 0.9729, 0.7408], ["N", "4c", 0.2229, 0.5986, 0.2864], ["H", "4c", 0.0331, 0.0832, 0.4856], ["H", "4c", 0.0341, 0.6406, 0.6613], ["H", "4c", 0.0685, 0.2072, 0.7794], ["H", "4c", 0.0791, 0.7987, 0.2724], ["H", "4c", 0.0991, 0.0962, 0.2868], ["H", "4c", 0.0934, 0.4761, 0.6292], ["H", "4c", 0.1207, 0.7386, 0.7316], ["H", "4c", 0.1839, 0.1915, 0.9805], ["H", "4c", 0.1832, 0.5956, 0.316], ["H", "4c", 0.1934, 0.9454, 0.1607], ["H", "4c", 0.2083, 0.5067, 0.9456], ["H", "4c", 0.2173, 0.7507, 0.6142], ["Br", "4c", 0.0981, 0.4331, 0.4187]], "relaxed_in": "r²SCAN+rVV10", "starting_structure": "a measured one from the Crystallography Open Database"}, "ground_state": {"method": "r²SCAN+rVV10", "program": "dft", "energy_above_hull_meV_per_atom": 126, "magnetic_order": "none"}, "notes_on_the_results": {"notes": ["Strain coefficients, for a free crystal, as calculated but too unsure to count: d₁₄ = 4.6, d₁₆ = 2.4, d₂₁ = 0.7, d₂₂ = 22.1, d₂₃ = −20.8, d₂₅ = −15.0, d₃₄ = 2.2 and d₃₆ = −2.9 pC/N.", "The longitudinal e is largest in size along b, at +0.15 C/m². Of that, −0.10 comes from the electrons with the atoms held, and +0.25 from the atoms' shifts, to which the vibration at 204 cm⁻¹ (32% O, 29% N, 19% C and 17% H, by kinetic energy) gives +0.19.", "The coupling k² of a plate's longitudinal thickness vibration is too unsure to count as a result, since a strain or a vibration is so soft that a small error in its stiffness would change it by more than a quarter. A shear thickness vibration's k² is too unsure to count as a result, since a small error in the forces would change it by more than a quarter.", "In a film that its substrate holds in the plane, the transverse coefficient e₃₁,f, which is the charge on its faces for a stretch in the plane, is up to 0.23 C/m² in size, with the film's normal along b. With that normal, e₃₁,f is −0.23 C/m² for a stretch along (x, y, z) = (0.24, 0.00, 0.97), against +0.04 for one across that. Of the −0.23, +0.10 comes from the electrons with the atoms held, and −0.33 from the atoms' shifts. The harvesting figure e₃₁,f²/ε is up to 1.1 GPa, with the normal along b.", "The strain coefficients d are too unsure to count one by one, since together they would change by more than a quarter with C₁₁, C₂₂, … C₆₆ each 1 GPa stiffer and the vibrations stiffer by their likely error. Most of that change comes from the vibrations, the lowest of which is at 26 cm⁻¹. So stiffened, the largest longitudinal d would be 12.3 pC/N, a plate's largest voltage coefficient g would be 256 mV m/N and the largest shear coefficient would be 20.7 pC/N. The hydrostatic coefficient is too unsure to count as a result, since a small error in the forces would change it by more than a quarter. The least principal strain coefficient for a field along the polar axis is too unsure to count as a result, since a small error in the forces would change it by more than a quarter.", "Those oversensitive figures came out as follows: the longitudinal k² 2.4%, the shear k² 7.0%, the largest longitudinal d 22.1 pC/N, a plate's largest g 406.7 mV m/N, the largest shear coefficient 34.4 pC/N, the hydrostatic coefficient 2.0 pC/N and the least principal strain coefficient −22.1 pC/N.", "The lowest vibration at Γ, at 26 cm⁻¹, is too near zero to tell whether the crystal would distort."]}, "run_times": {"this_property": ["r²SCAN+rVV10 finite-difference Γ-point phonons with their ground state (52 atoms, 20 k-points): 18 min on 16 vCPUs (Intel Xeon).", "r²SCAN DFPT permittivity and Born charges with their ground state (52 atoms, 20 k-points, further k-points of its own for the field's response): 57 s on 16 vCPUs (Intel Xeon).", "r²SCAN+rVV10 single point with Berry-phase polarisation, 9 runs (52 atoms, 75 k-points): 24 to 63 s each on 16 vCPUs, summing to 6.2 min.", "Together these used 6.7 vCPU-hours."]}}